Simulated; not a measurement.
{"formula": "GaBi", "space_group": "P4/nmm", "property": "relaxed structure and formation energy", "method": {"name": "r²SCAN+rVV10", "program": "our DFT code", "known_error": "On layered crystals in our tests, it missed measured formation enthalpies by 0.08 eV per atom and volumes by 1.9% on average. Its competing phases and elements may have used any of our builds. Put on one zero, their energies agreed within 0.13 meV per atom in nine of ten, but about one magnetic run in fifty ended in another state."}, "notes": ["A learned potential took the relaxation's first steps, and DFT finished it. No distortion of lower symmetry was looked for, except any that an order of spins or orbitals brings, so the crystal may be unstable against one.", "The values with spin–orbit coupling rest on a further run, with no atom moved. All the others leave it out. In our tests on six compounds, our DFT code and VASP differed by 0.01 eV per atom on average in the coupling's effect on the formation energy.", "The hull is built from a list of measured and predicted phases of these elements, in the same method. Most of those were relaxed by a learned potential and then loosely by DFT, which in a few left the potential's cell as it was.", "Without spin–orbit coupling, which lowers free atoms of Tl, Pb, Bi and Po, the cohesive energy is too high.", "The states at the Fermi level are averaged over about 0.1 eV.", "The formation energy is relative to α-Ga and rhombohedral Bi."], "structure": {"origin_choice": 2, "cell": {"a": 3.237, "c": 10.265}, "sites": [["Ga", "2c", 0.25, 0.25, 0.0672], ["Bi", "2c", 0.25, 0.25, 0.3338]], "relaxed_in": "r²SCAN+rVV10", "before_relaxation": {"source": "a calculated one from the Alexandria database", "space_group": "P2_1/m", "cell": {"a": 3.294, "b": 3.297, "c": 10.198, "beta": 90.8}, "sites": [["Ga", "2e", 0.2468, 0.25, 0.4308], ["Bi", "2e", 0.2364, 0.25, 0.1575]]}}, "values": {"formation_energy_eV_per_atom": 0.074, "energy_above_hull_meV_per_atom": 74, "cohesive_energy_eV_per_atom": 2.72, "band_gap_eV": 0.0, "states_at_fermi_level_per_eV_per_atom": 0.36, "unenhanced_sommerfeld_coefficient_mJ_per_K2_per_mol_of_atoms": 0.85, "density_g_per_cm3": 8.61, "volume_Å3_per_atom": 26.88, "magnetic_order": "none", "formation_energy_with_spin_orbit_eV_per_atom": 0.084, "band_gap_with_spin_orbit_eV": 0.0, "states_at_fermi_level_with_spin_orbit_per_eV_per_atom": 0.37, "dimensions_of_bonding": 2, "is_polar": false, "nearest_neighbours_Å": {"Ga–Ga": 2.67, "Ga–Bi": 2.74}, "neighbours": {"Ga": "8 Ga (4 at 2.67 and 4 at 3.24 Å) and 1 Bi at 2.74 Å", "Bi": "1 Ga at 2.74 Å and 4 Bi at 3.24 Å"}, "lowest_mixture_of_other_formulas": [{"formula": "Bi", "share_of_atoms": 0.5}, {"formula": "Ga", "share_of_atoms": 0.5}], "energy_above_that_mixture_meV_per_atom": 74}, "notes_on_the_results": {"notes": ["The crystal's relaxation began in space group P2_1/m with 4 atoms in the primitive cell, and ended within 0.03 Å of the higher symmetry of space group P4/nmm.", "The strongest bonds, judged by their lengths, form layers, and the shortest contact between those is Bi–Bi at 4.11 Å.", "Another structure of this formula, one from the Materials Project in space group F-43m, lies 69 meV per atom below the crystal. That structure has a formation energy of 0.004 eV per atom and 31.5 Å³ per atom, and is listed with 2 atoms in its primitive cell. On its own mesh of k-points, that structure's gap is zero in r²SCAN+rVV10.", "No moments survive from a start with parallel spins."]}, "run_times": {"relaxation_and_ground_state": ["The learned potential PET-MAD, first guess at the structure, which DFT may not use (4 atoms): 10 s on 4 vCPUs (AMD EPYC).", "Our DFT code, r²SCAN+rVV10 single point, 3 runs (4 atoms): from 9 s (324 k-points, light settings) to 13 s (324 k-points, spin-polarised, light settings) on 4 vCPUs (AMD EPYC), summing to 33 s.", "Our DFT code, r²SCAN+rVV10 relaxation, 2 runs (4 atoms): 11 s (336 k-points, 11 steps) and 31 s (2,040 k-points, 8 steps) on 16 vCPUs (AMD EPYC).", "Our DFT code, r²SCAN+rVV10 single point with band energies (4 atoms, 384 k-points, bands at 543 k-points): 11 s on 16 vCPUs (AMD EPYC).", "Our DFT code, r²SCAN+rVV10 single point with density of states (4 atoms, 1,350 k-points): 14 s on 16 vCPUs (AMD EPYC).", "Our DFT code, r²SCAN+rVV10+SOC single point with density of states (4 atoms, 1,350 k-points): 31 s on 16 vCPUs (AMD EPYC).", "Together these used 29 vCPU-minutes."]}}